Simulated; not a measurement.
{"formula": "Rb2PbF6", "space_group": "P-3m1", "property": "refractive index and optical absorption", "method": {"name": "r²SCAN by independent particles, moved to HSE06's gap, without excitons, local fields, phonons or spin–orbit coupling", "program": "dft", "known_error": "In our tests on 54 crystals with direct gaps over 1.2 eV, it missed the refractive index measured below the gap by 3% on average, while Abbe numbers were about a quarter too high, and absorption near the edge was often only half the measured."}, "notes": ["If p, d or f levels of Pb form a band edge, spin–orbit coupling mixes them, which can brighten a weak or forbidden transition, though not one that parity forbids, and can shrink the spread between polarisations.", "The onsets rest on HSE06's gap, which is too narrow in such halides, and leave out excitons, which lower a real edge and so take back part of that error. In our tests on five, that gap lay from 1.5 eV under the measured edge of absorption to 0.3 above it.", "The remaining notes are on the crystal's structure and ground state.", "The gap of a halide in r²SCAN is typically 25 to 35% too narrow, by our tests."], "caution": "The crystal's structure or ground state is in some doubt; see the notes after the results.", "structure": {"cell": {"a": 6.173, "c": 4.767}, "sites": [["Rb", "2d", "1/3", "2/3", 0.2922], ["Pb", "1a", 0, 0, 0], ["F", "6i", 0.1641, 0.8359, 0.7667]], "relaxed_in": "r²SCAN", "starting_structure": "a calculated one, made by putting other elements into a structure from the Materials Project or the Crystallography Open Database and relaxing it with the learned potential PET-OMat"}, "values": {"refractive_index_at_long_wavelengths": 1.52, "electronic_permittivity": 2.31, "refractive_index_at_589_nm": 1.53, "refractive_index_at_589_nm_by_polarisation": {"across c": 1.54, "along c": 1.52}, "birefringence_at_long_wavelengths": 0.025, "birefringence_at_589_nm": 0.026, "abbe_number": 53, "onset_of_direct_absorption_at_1_per_μm_eV": 5.79, "onset_above_band_gap_eV": 0.14, "onset_of_direct_absorption_at_10_per_μm_eV": 6.12, "direct_absorption_at_589_nm_per_μm": 0, "efficiency_of_an_ideal_solar_cell_0.5_μm_thick_by_direct_absorption_percent": 0.0}, "ground_state": {"method": "r²SCAN", "program": "dft", "energy_above_hull_meV_per_atom": 0, "magnetic_order": "none"}, "notes_on_the_results": {"notes": ["Every transition is moved up by 1.26 eV, which makes the least direct gap 5.67 eV, as in HSE06. That is also its band gap, to within 0.02 eV.", "The transition across r²SCAN's least direct gap, at Γ, is forbidden or nearly so: its Kane energy 2|p|²/m is under 0.01 eV. The first transition at that point whose mean Kane energy is 1 eV or more lies 0.35 eV higher.", "Some polarisation reaches 1 per μm at 5.77 eV, and at 5.96 eV all of them do, a spread of 0.20 eV. By axis, it is first reached at 5.96 eV across c and 5.77 eV along c.", "Up to 13 eV, the mean ε₂, smoothed by 0.1 eV, has peaks of 1.6 at 6.6 eV, 4.4 at 8.4 eV, 1.5 at 11.3 eV and 2.4 at 12.4 eV.", "The remaining notes are on the crystal's structure and ground state.", "Learned potentials relaxed some other structures of this formula and put them higher, and DFT didn't calculate them, so one may still be lower."]}, "run_times": {"this_property": ["HSE06 single point with band energies (9 atoms, 36 k-points, bands at 4 k-points): 12 s on 16 vCPUs (Intel Xeon).", "r²SCAN single point with independent-particle optics (9 atoms, 150 k-points, 69 bands, k·p interpolation between the k-points): 23 s on 4 vCPUs (Intel Xeon).", "r²SCAN single point with independent-particle optics (9 atoms, 150 k-points, 1 k-point for the optics, 18 empty bands): 9 s on 4 vCPUs (Intel Xeon).", "Together these used 5.3 vCPU-minutes."]}}